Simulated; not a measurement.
{"property": "capture of carriers at a defect's level", "host": "3C-SiC", "formula": "SiC", "space_group": "F-43m", "defect": "a vacancy of Si", "symbol": "v_Si", "level": "(0/-1)", "method": "Every value is calculated by DFT, and not measured, in our plane-wave PAW DFT code. Each is under its method's name: the screened hybrid HSE06; DD-r²SCAN, which is r²SCAN with a share of 1/ε∞ = 0.153 of unscreened exact exchange; the middle-range hybrid HISS; or plain r²SCAN, whose gap is too narrow. The cell has 216 sites, on r²SCAN's lattice, with a shifted 2×2×2 k-mesh and smooth cutoffs centred on 390 eV (HSE06, DD-r²SCAN, HISS and r²SCAN). Each charge's start came from a search of many sites, shapes and spins in r²SCAN and HSE06, on an earlier build. HSE06 relaxed those starts. To find two states that a downhill path joins, one charge's structure is then given the other charge and relaxed. Each method relaxed both states at those spins, and followed each along the line through the minima, with closed shells kept unpolarised. Lower electronic states were searched for at both minima's structures, and not at the other points. The points take a looser SCF tolerance than the default, which moved a test's energy by under 0.2 meV. Where the carrier leaves its orbital on the defect, the difference of the two curves is extended as a straight line. Levels have Kumagai and Oba's correction (Phys. Rev. B 89, 195205), and count from that method's own band edges. The ions beyond the cell are added, as a second vibration that a point charge displaces, to the relaxation energies, Huang–Rhys factors, light, barriers and cross-sections. Cross-sections follow Alkauskas, Yan and Van de Walle (Phys. Rev. B 90, 075202), on each method's anharmonic curves. All take HSE06's electron–phonon coupling with the bands within 26 meV of the edge, uncorrected for the cell's charge, and a point charge's Sommerfeld factor at HSE06's harmonic mean mass. That analysis is by our own code. There is no spin–orbit coupling, dispersion term, vibrational entropy or narrowing of the gap by vibrations.", "lab_check": {"result": "This kind missed most of the marks that were set before it was compared with measurements. Only its levels passed. The figures are HSE06's, mostly for Si, Ge and GaN, and no gate oxide or silicon nitride was checked.", "levels": "Passed in HSE06 and DD-r²SCAN, and missed in the other two. 55 of 57 were found, and missed by 0.13 eV on average (10% of the gap), and by up to 0.67. DD-r²SCAN's missed by 0.13, HISS's by 0.18 and r²SCAN's by 0.28. Differences within a host missed by 0.14 eV, which is 90% of their mean size, though those over 0.2 eV had the right sign in 93% of pairs. The only three in oxides (Ga₂O₃ and ZnO) were all about 0.4 eV too shallow (34 to 71% of their depth). HSE06's gaps of GaN and AlN are 8% too narrow, and the other hybrids' 5 to 16% too wide. Oxides' gaps may be further off.", "relaxation_energies": "Missed. 20 were too large by 0.17 eV on average (53% of the measured mean), as an offset and not a factor, and the other hybrids' were larger still. In GaN about 0.07 eV of that comes from how the measured ones are defined. Changes within a host were good to 28%, and those over 0.1 eV had the right sign in 96% of pairs. Ten phonon energies were 37% too low, largely as they leave out the ions beyond the cell.", "light": "Missed. All 16 energies were too low, by 0.45 eV on average (17%; DD-r²SCAN's missed by 12% and HISS's by 11%) and by up to 1.3 in ZnO, though changes over 0.2 eV within a host all had the right sign. Ten widths in GaN were within 11% on average, but their order was unreliable.", "cross_sections": "Missed badly. 30 of 44 got a value. The 16 that release under three times their relaxation energy were off by a median factor of 10, and by up to 10⁵. The other 14 were off by a median factor of about 6,000, and by up to 10¹⁰ or more, nearly all too low, as were all 7 at attractive centres.", "barriers": "Missed. The cross-sections' own had a value for only 11, which missed by 0.02 eV on average, or as much as their size. Of the 16 classical barriers on the curves, 8 were under 0.1 eV, and the rest were 0.12 to 2.3 eV. So a high barrier or a small cross-section here doesn't show that the real capture is slow."}, "known_error": "A random sample, of 69 levels of 25 defects, was repeated in HSE06 in a cell about twice as large, at one k-point. In gaps over 2 eV the levels moved by 0.3% of the gap on average, the relaxation energies by 1.5% of their mean and the barriers by 5% of theirs. In narrower gaps those were 1.3%, 7% and 27%, the last mostly in a few cases. Cross-sections typically moved under twofold, but at worst by over 10⁵ (in Ge). By the later, fuller set of those repeats, about one in nine distances between the minima, and one in seven Huang–Rhys factors, moved by 10% or more. Searching 26 crossings in all coordinates changed their barriers by about 20% of their mean, and lowered 5 by over 0.1 eV. In a small cell, VASP's HSE06 repeated 172 sums of the two relaxation energies to 0.3% of their mean in the wider gaps, and to 0.5% in the narrower. In one more it ended in another electronic state, and was 55% higher. A barrier that rests on an extended curve is rough. Searching 61 defects again, with three times the random moves, found a lower state at 7 of their 183 stable charges (4%).", "definitions": "Q is the mass-weighted distance along the straight line from the higher charge's minimum (x = 0) to the lower's (x = 1). A charge's relaxation energy is its energy at the other's structure above its own minimum. Its phonon energy is from the cell's curvature along Q about that minimum, and its Huang–Rhys factor counts the phonons in its relaxation. A barrier on the curves is the least classical energy at which the two states meet, with the carrier at its band's edge. Tunnelling or a crossing off the line can make a real activation energy far lower, and a repulsive centre's field adds to it. Marcus's is (released − λ)²/4λ, for the mean relaxation energy λ, where the two are within twofold. A capture is inverted if it releases more than the final charge's relaxation energy. Light's energies are vertical ones, between the level and that band's edge. They're given where they lie in the gap and both charges keep the carrier on the defect, and don't show that it glows. A width is at half height, for a Gaussian. It takes one vibration along the line for all those in the cell, and so is narrower than they would give wherever soft and stiff ones both take part. A cross-section is for direct capture by many phonons alone, into one final structure, and is the coefficient over √(3kT/m), with the density-of-states mass. It leaves out capture through excited or hydrogen-like states, other vibrations, Auger capture and light, so a real one can be far larger. The carrier is taken to be in its band, though many oxides trap holes by themselves. A host's atom between the sites, with an empty site beside it, has sometimes just swung aside by about 1 Å, with its bonds whole. A small v is a vacancy.", "notes_with_values_in_HSE06_unless_they_name_another_method": ["Some of these results are doubtful; see the notes after them."], "band_gap_eV": {"HSE06": 2.23, "DD-r²SCAN": 2.6, "HISS": 2.75, "r²SCAN": 1.72}, "level_above_valence_band_eV": {"HSE06": 1.32, "DD-r²SCAN": 1.53, "HISS": 1.82, "r²SCAN": 0.92}, "distance_between_the_minima_u½Å": {"HSE06": 0.67, "DD-r²SCAN": 0.66, "HISS": 0.69, "r²SCAN": 0.6}, "longest_move_of_an_atom_Å": {"HSE06": 0.06, "DD-r²SCAN": 0.05, "HISS": 0.06, "r²SCAN": 0.05}, "part_of_each_relaxation_energy_from_ions_beyond_the_cell_eV": 0.08, "states": [{"charge": 0, "net_spin_μB": 2, "structure_in_HSE06": "A 4-fold site of Si is empty.", "relaxation_energy_eV": {"HSE06": 0.23, "DD-r²SCAN": 0.23, "HISS": 0.25, "r²SCAN": 0.21}, "phonon_energy_meV": {"HSE06": 53, "DD-r²SCAN": 55, "HISS": 55, "r²SCAN": 54}, "Huang_Rhys_factor": {"HSE06": 3.5, "DD-r²SCAN": 3.5, "HISS": 3.8, "r²SCAN": 3.0}}, {"charge": -1, "net_spin_μB": 3, "structure_in_HSE06": "A 4-fold site of Si is empty.", "relaxation_energy_eV": {"HSE06": 0.23, "DD-r²SCAN": 0.23, "HISS": 0.25, "r²SCAN": 0.21}, "phonon_energy_meV": {"HSE06": 53, "DD-r²SCAN": 55, "HISS": 55, "r²SCAN": 55}, "Huang_Rhys_factor": {"HSE06": 3.5, "DD-r²SCAN": 3.5, "HISS": 3.8, "r²SCAN": 3.0}}], "electron_capture": {"reaction": "v_Si(0) + e⁻ → v_Si(-1)", "centre": "neutral", "energy_released_eV": {"HSE06": 0.9, "DD-r²SCAN": 1.07, "HISS": 0.94, "r²SCAN": 0.8}, "barrier_on_the_curves_eV": {"HSE06": 0.5, "DD-r²SCAN": 0.76, "HISS": 0.48, "r²SCAN": 0.41}, "Marcus's_barrier_eV": {"HSE06": 0.49, "DD-r²SCAN": 0.75, "HISS": 0.47, "r²SCAN": 0.42}, "emitted_light_eV": {"HSE06": 0.67, "DD-r²SCAN": 0.84, "HISS": 0.68, "r²SCAN": 0.59}, "its_width_at_0_K_eV": {"HSE06": 0.31, "DD-r²SCAN": 0.32, "HISS": 0.32, "r²SCAN": 0.31}, "absorbed_light_that_frees_the_carrier_eV": {"HSE06": 1.13, "DD-r²SCAN": 1.3, "HISS": 1.19, "r²SCAN": 1.01}, "doubts_on_the_cross_section": "In HSE06 the capture releases over three times its relaxation energy, where one vibration gives far too little, and other routes usually take over. The coupling is that of one of several orbitals of nearly the same energy, so the carrier's own may differ. With the coupling at v_Si(0) instead, HSE06 gives 4.8e-18 cm².", "direct_multiphonon_cross_section_at_300_K_cm²": {"HSE06": 2e-20, "DD-r²SCAN": 1.5e-21, "HISS": 2.1e-20, "r²SCAN": 4.8e-20}, "its_range_among_the_hybrids_in_decades": 1.1, "in_HSE06": {"coupling_eV_per_u½Å": 0.0023, "coupling_taken_at": "v_Si(-1)", "Sommerfeld_factor_at_300_K": 1.0, "coefficient_at_300_K_cm³_per_s": 4.1e-13, "cross_section_cm²": {"150 K": 1.9e-20, "450 K": 2.9e-20}, "its_activation_energy_near_300_K_eV": 0.01}}, "hole_capture": {"reaction": "v_Si(-1) + h⁺ → v_Si(0)", "centre": "attractive", "energy_released_eV": {"HSE06": 1.32, "DD-r²SCAN": 1.53, "HISS": 1.82, "r²SCAN": 0.92}, "barrier_on_the_curves_eV": {"HSE06": 1.39, "DD-r²SCAN": 1.92, "HISS": 2.49, "r²SCAN": 0.67}, "Marcus's_barrier_eV": {"HSE06": 1.31, "DD-r²SCAN": 1.8, "HISS": 2.44, "r²SCAN": 0.61}, "emitted_light_eV": {"HSE06": 1.1, "DD-r²SCAN": 1.3, "HISS": 1.57, "r²SCAN": 0.71}, "its_width_at_0_K_eV": {"HSE06": 0.31, "DD-r²SCAN": 0.32, "HISS": 0.33, "r²SCAN": 0.3}, "absorbed_light_that_frees_the_carrier_eV": {"HSE06": 1.55, "DD-r²SCAN": 1.77, "HISS": 2.07, "r²SCAN": 1.13}, "doubts_on_the_cross_section": "In HSE06 the capture releases over three times its relaxation energy, where one vibration gives far too little, and other routes usually take over. An attractive centre often captures much faster through its hydrogen-like states.", "direct_multiphonon_cross_section_at_300_K_cm²": {"HSE06": 2.1e-20, "DD-r²SCAN": 4.5e-22, "HISS": 3.1e-24, "r²SCAN": 1.1e-17}, "its_range_among_the_hybrids_in_decades": 3.8, "in_HSE06": {"coupling_eV_per_u½Å": 0.018, "coupling_taken_at": "v_Si(0)", "Sommerfeld_factor_at_300_K": 11.0, "coefficient_at_300_K_cm³_per_s": 1.9e-13, "cross_section_cm²": {"150 K": 2.3e-20, "450 K": 3.5e-20}, "its_activation_energy_near_300_K_eV": 0.02}}, "agreement_between_methods": {"the_level_lies": {"in the gap's upper half": "HSE06, DD-r²SCAN, HISS and r²SCAN"}, "the_lower_barrier_on_the_curves_is": {"the electron's": "HSE06, DD-r²SCAN, HISS and r²SCAN"}, "the_electron's_capture_is": {"inverted": "HSE06, DD-r²SCAN, HISS and r²SCAN"}, "the_hole's_capture_is": {"inverted": "HSE06, DD-r²SCAN, HISS and r²SCAN"}, "range_of_λ_among_the_hybrids_as_percent_of_its_mean": 9}, "atoms_in_HSE06": {"bonds_and_near_distances_that_change_most_Å_from_0_to_-1": ["C3–C4 3.441 → 3.344", "C2–C4 3.441 → 3.345", "C2–C3 3.441 → 3.345", "C1–Si1 1.856 → 1.834", "C1–Si2 1.856 → 1.834", "C1–Si3 1.856 → 1.834", "Si6–C4 1.851 → 1.834", "Si5–C3 1.851 → 1.834", "Si4–C2 1.851 → 1.834"], "shortest_distances_between_a_vacancy's_neighbours_Å": ["C–C 3.40 → 3.34 (3.08 in the perfect crystal)", "C–C 3.40 → 3.34 (3.08 in the perfect crystal)", "C–C 3.40 → 3.35 (3.08 in the perfect crystal)", "C–C 3.44 → 3.34 (3.08 in the perfect crystal)", "C–C 3.44 → 3.34 (3.08 in the perfect crystal)", "C–C 3.44 → 3.34 (3.08 in the perfect crystal)"], "columns": "atom | place at x = 0, in Å from the defect's middle | move to x = 1, in Å | moments at x = 0 and 1, in μB | Bader charges likewise", "nearest_atoms": ["C1 | 1.19 -1.19 -1.19 | -0.01 0.01 0.01 | -0.50 0.49 | -2.21 -2.36", "C2 | -1.21 -1.22 1.21 | 0.03 0.04 -0.03 | 0.58 0.49 | -2.25 -2.36", "C3 | 1.22 1.21 1.21 | -0.04 -0.03 -0.03 | 0.58 0.49 | -2.25 -2.37", "C4 | -1.21 1.21 -1.22 | 0.03 -0.03 0.04 | 0.58 0.49 | -2.25 -2.37", "Si1 | -0.02 -2.18 -2.18 | 0.02 0.01 0.01 | -0.04 0.04 | 2.87 2.87", "Si2 | 2.18 -2.18 0.02 | -0.01 0.01 -0.02 | -0.04 0.04 | 2.87 2.87", "Si3 | 2.18 0.02 -2.18 | -0.01 -0.02 0.01 | -0.04 0.04 | 2.87 2.87", "Si4 | -2.19 0.01 2.19 | 0.01 -0.01 -0.01 | 0.06 0.04 | 2.87 2.87", "Si5 | -0.01 2.19 2.19 | 0.01 -0.01 -0.01 | 0.06 0.04 | 2.87 2.87", "Si6 | -2.19 2.19 0.01 | 0.01 -0.01 -0.01 | 0.06 0.04 | 2.87 2.87"]}, "curves_in_HSE06": {"columns": "x | Q in u½Å | the cell's energy in eV above its own minimum, of v_Si(0) | of v_Si(-1). Brackets mark a point that the curve leaves out, as one charge's electrons are changing their state there or before it, and a dash one that wasn't obtained.", "points": ["-4.17 | -2.78 | 2.597 | 3.925", "-3.06 | -2.04 | 1.399 | 2.435", "-2.00 | -1.33 | 0.600 | 1.340", "-0.97 | -0.65 | 0.140 | 0.578", "0.00 | 0.00 | 0.000 | 0.150", "0.25 | 0.17 | 0.009 | 0.084", "0.50 | 0.33 | 0.037 | 0.037", "0.75 | 0.50 | 0.084 | 0.009", "1.00 | 0.67 | 0.149 | 0.000", "1.97 | 1.31 | 0.574 | 0.140", "3.00 | 2.00 | 1.326 | 0.600", "4.06 | 2.71 | 2.397 | 1.399", "5.17 | 3.45 | 3.826 | 2.598"]}, "repeats": {"HSE06_in_90_sites_at_one_k_point": {"level_above_valence_band_eV": 1.36, "distance_u½Å": 0.59, "relaxation_energies_eV": [0.23, 0.23], "barriers_eV": {"electron": 0.44, "hole": 1.43}, "sum_of_that_cell's_own_two_relaxation_energies_at_those_structures_eV": {"HSE06 in our DFT code": 0.249, "HSE06 in VASP 6.6.1, at 600 eV": 0.248, "the RPA on HSE06's orbitals, in our DFT code, for which one k-point is rough, above all in a narrow gap": 0.241}}, "HSE06_in_512_sites_at_one_k_point": {"level_above_valence_band_eV": 1.33, "distance_u½Å": 0.72, "relaxation_energies_eV": [0.23, 0.23], "barriers_eV": {"electron": 0.5, "hole": 1.46}, "cross_sections_at_300_K_cm²": {"electron": 3.7e-20, "hole": 6.7e-21}}, "electron's_barrier_in_HSE06_by_a_search_in_all_coordinates_eV": "0.49, by extrapolation", "hole's_barrier_in_HSE06_by_a_search_in_all_coordinates_eV": "1.33, by extrapolation"}, "host_crystal": {"primitive_cell_Å": ["2.1783 -2.1783 0.0000", "-2.1783 0.0000 -2.1783", "2.1783 2.1783 0.0000"], "supercell_matrix": [[-3, 0, 3], [-3, 0, -3], [-3, -6, -3]], "nearest_image_Å": 13.1, "means_over_directions_in_r²SCAN": {"optical_permittivity": 6.55, "static_permittivity": 9.86, "mean_longitudinal_optical_phonon_meV": 121}, "masses_of_one_band_and_valley_in_HSE06": {"electron": {"density_of_states": 0.32, "harmonic_mean": 0.28}, "hole": {"density_of_states": 1.7, "harmonic_mean": 0.46}}}, "notes_on_the_results": {"notes_with_values_in_HSE06_unless_they_name_another_method": ["This v_Si(0) lies 0.06 eV above the lowest that was found at that charge, which has a net spin of 0 μB against this one's 2. The level between the two charges' lowest states is at 1.39 eV from the valence band's edge.", "v_Si(0) has opposed moments, and may be a broken-symmetry stand-in for its true spin state.", "One carrier changes the net spin by only 1 μB, so no single capture joins the two charges' lowest states."]}, "run_times": ["HSE06 relaxation and search for lower electronic states in our DFT code, 4 runs (215 atoms): 30 to 55 s each on one H200.", "HSE06 in our DFT code: both charges' relaxations, the points of both curves, and the searches for lower electronic states, 3 runs (89 to 511 atoms): 71 to 508 s each on one H200.", "HSE06 relaxation of the perfect supercell, and band edges in the primitive cell, in our DFT code, 3 runs (90 to 512 atoms): 11 to 16 s each on one H200.", "HSE06 electron–phonon couplings with the band edges in our DFT code, 2 runs (215 to 511 atoms): 166 to 430 s each on one H200.", "DD-r²SCAN in our DFT code: both charges' relaxations, the points of both curves, and the searches for lower electronic states (215 atoms): 280 s on one H200.", "DD-r²SCAN relaxation of the perfect supercell, and band edges in the primitive cell, in our DFT code (216 atoms): 19 s on one H200.", "HISS in our DFT code: both charges' relaxations, the points of both curves, and the searches for lower electronic states (215 atoms): 316 s on one H200.", "HISS relaxation of the perfect supercell, and band edges in the primitive cell, in our DFT code (216 atoms): 27 s on one H200.", "r²SCAN in our DFT code: both charges' relaxations, the points of both curves, and the searches for lower electronic states (215 atoms): 1,008 s on 32 vCPUs (AMD EPYC).", "r²SCAN relaxation of the perfect supercell, and band edges in the primitive cell, in our DFT code (216 atoms): 22 s on 32 vCPUs (AMD EPYC).", "HSE06 search for the two states' crossing in all coordinates, in our DFT code, 2 runs (215 atoms): 317 to 356 s each on one H200.", "two points in the RPA on HSE06's orbitals in our DFT code, in the small cell, 2 runs (89 atoms): 157 to 170 s each on one H200."]}